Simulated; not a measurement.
{"formula": "Bi2NiCoO6", "space_group": "P2_1/c", "property": "electric field gradients and quadrupole couplings", "method": {"name": "r²SCAN+U (U = 2.4 eV on Ni and 2.3 eV on Co)", "program": "our DFT code", "known_error": "In our tests on 74 crystals, none a known magnet or with a U, 83 quadrupole couplings lay typically 10% from the measured ones, but small ones can be far off, and in four salts with nearly degenerate d orbitals Fe's Mössbauer splittings were mostly 1.6 to 3 times too large."}, "notes": ["The gradients are for atoms at rest. Vzz is the tensor's principal value of largest size. A coupling is the size of eQVzz/h, for the isotope's tabulated quadrupole moment Q (Stone, IAEA, INDC(NDS)-0833, 2021, and for Bi arXiv:2503.19488). A site's number counts its element's sites in the structure's order. The gradients are calculated with harder PAW data than usual, which can change the gradients at elements other than Bi by about a tenth.", "Spin–orbit coupling is left out, which can move the gradients at and beside Bi. In our tests it moved some heavy elements' by next to nothing, and Bi's in Bi₂Se₃ by over half.", "The gradient at Ni is less sure than the known error says. In our repeats of gradients over 0.3 × 10²¹ V/m² that passed our other checks, our DFT code's and VASP's sizes differed by over a quarter at 17 of 48 sites of Ni and 12 of 44 of Ir, against 4% of all others.", "The gradients are those of the magnetic state, whose order, uneven filling of the orbitals or slight distortion can give a site a gradient or an asymmetry that the structure's symmetry forbids. Where it makes a site's atoms differ, the largest is given. An NQR line leaves out the hyperfine field of that order, which would split it.", "The remaining notes are on the crystal's structure and ground state.", "r²SCAN+U can choose the wrong magnetic order, or give one to a crystal that really has none."], "caution": "Some of these results are doubtful; see the notes after them.", "structure": {"cell": {"a": 5.3, "b": 5.612, "c": 9.226, "beta": 124.72}, "sites": [["Bi", "4e", 0.2361, 0.0607, 0.7473], ["Ni", "2a", 0, 0, 0], ["Co", "2d", 0.5, 0, 0.5], ["O", "4e", 0.1561, 0.1846, 0.4573], ["O", "4e", 0.2672, 0.7078, 0.45], ["O", "4e", 0.3592, 0.0349, 0.2583]], "relaxed_in": "r²SCAN+U (U = 2.4 eV on Ni and 2.3 eV on Co)", "starting_structure": "a calculated one from the Alexandria database"}, "values": {"sites": {"Bi": {"Vzz_1e21_V_per_m2": -13.9, "asymmetry": 0.43, "Vzz_axis": "at 55° to its shortest bond (to O)", "isotope": "209Bi", "quadrupole_coupling_size_MHz": 141, "highest_NQR_line_MHz": 23.2}, "Ni": {"Vzz_1e21_V_per_m2": -1.37, "asymmetry": 0.48, "isotope": "61Ni", "quadrupole_coupling_size_MHz": 5.36, "highest_NQR_line_MHz": 2.78}, "Co": {"Vzz_1e21_V_per_m2": -1.24, "asymmetry": 0.16, "isotope": "59Co", "quadrupole_coupling_size_MHz": 12.6, "highest_NQR_line_MHz": 2.69}, "O1": {"Vzz_1e21_V_per_m2": 3.79, "asymmetry": 0.63, "isotope": "17O", "quadrupole_coupling_size_MHz": 2.35, "highest_NQR_line_MHz": 0.66}, "O2": {"Vzz_1e21_V_per_m2": 4.46, "asymmetry": 0.37, "isotope": "17O", "quadrupole_coupling_size_MHz": 2.76, "highest_NQR_line_MHz": 0.807}, "O3": {"Vzz_1e21_V_per_m2": -5.29, "asymmetry": 0.34, "isotope": "17O", "quadrupole_coupling_size_MHz": 3.27, "highest_NQR_line_MHz": 0.961}}}, "ground_state": {"method": "r²SCAN+U", "program": "our DFT code", "energy_above_hull_meV_per_atom": 61, "magnetic_order": "ferromagnetic"}, "notes_on_the_results": {"notes": ["By Löwdin's projections, Bi's p orbital along the axis of Vzz holds 0.55 electrons, and the two across it 0.53 each on average. These counts move charge from anions to cations, so they compare only between sites with like neighbours, and to about 0.03 electron. In our tests an imbalance of under 0.2 electron followed the gradient poorly.", "At Ni, Co, O1, O2 and O3, a coarser mesh of k-points may change the gradient by up to a quarter, or by 0.04 × 10²¹ V/m² where it is small.", "The remaining notes are on the crystal's structure and ground state.", "The electrons with a U may settle in several states, and this is the lowest that a search found in this cell.", "The crystal comes out as a metal with its U, which suits insulators: a U favours moments, and an order of charges or orbitals that would open a gap can be missed."]}, "run_times": {"this_property": ["Our DFT code, r²SCAN+U single point with electric field gradients (20 atoms, 840 k-points, spin-polarised, 800 eV cutoff): 4.5 min on 32 vCPUs (AMD EPYC).", "Our DFT code, r²SCAN+U single point with electric field gradients (20 atoms, 420 k-points, spin-polarised, 800 eV cutoff): 3.8 min on 16 vCPUs (AMD EPYC).", "Our DFT code, r²SCAN+U single point (20 atoms, 420 k-points, spin-polarised): 3.1 min on 16 vCPUs (AMD EPYC).", "Together these used 4.2 vCPU-hours."]}}